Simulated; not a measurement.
{"compound": "Lu(C13H28N3)3", "formula": "C39H84LuN9", "g_per_mol": 854.1, "ligands_with_charges_guessed_from_their_bond_lengths": {"C13H28N3": "CC(C)N=C([N-]C(C)C)N(C(C)C)C(C)C, bound by 2 N in the start"}, "crystal": "This packing is hypothetical. The start is the measured structure of Ce(C13H28N3)3 (at 100 K, Qiao et al., 2018, doi:10.1021/jacs.7b13339; COD 4131937), with its Ce replaced by Lu. A real crystal of the compound, if there is one, may pack or join in another way, which would probably make it less volatile. As it's used here, it's in P2_1/c and is made of molecules, with 4 C39H84LuN9 in a primitive cell.", "method": "Plane-wave PAW DFT in VASP 6.6.1, at 520 eV, without spin–orbit coupling. rev-vdW-DF2 relaxed the crystal, with its cell and in its starting symmetry unless a mode at Γ proved clearly unstable, and the free molecule. r²SCAN-D4, r²SCAN+rVV10 and, in all but the dearest crystals, PBE0-D4 are single points on those structures. The compound is taken to stay this crystal and to evaporate whole: melting, other crystal forms, the loss of a ligand and decomposition weren't calculated, so a value doesn't show that it can be sublimed. Each molecule is in a cube that keeps it over 9 Å from its images, with a dipole correction. The crystal's k-mesh is 2×1×1 for its energies, in a primitive cell of 13.0×18.5×19.6 Å, and repeats over at least 10.5 Å for its relaxation. PBE0's exact exchange is cut off at 7 Å in both phases. No larger or smaller molecule was tried in the vapour. Its vibrations weren't calculated, so it has no vapour pressure, and the crystal's stability is untested.", "known_errors": ["In a check against measurements, rev-vdW-DF2 met our marks for enthalpies and temperatures, but missed our mark for changes between like compounds. They're mostly halides, carbonyls, cyclopentadienyls and β-diketonates, with no amide or alkoxide. Some vibrations, single points and gases' shapes were redone after its first scores.", "On 69 measured crystals the enthalpy's mean error was 13% in rev-vdW-DF2, 13% in r²SCAN-D4, 19% in r²SCAN+rVV10 and 11% in PBE0-D4, with biases of +8%, +3%, +17% and +3%. Part of that is the measurements', as two of one compound differ by 13% on average, in the 39 that have several. In rev-vdW-DF2 the change between 92 like pairs was off by 14 kJ/mol (81% of its mean size), with the right sign in 40 of the 53 changes of 10 kJ/mol or more.", "On 29, the kelvins at which a measured pressure is reached were off by 8%, 12%, 8% and 12%, in that order of methods, and the pressures by a mean 1.0, 1.6, 1.0 and 1.7 powers of ten. For the 16 metal-organics, hypothetical packings included, log10 of the calculated pressure over the measured one averaged +1.2, +1.9, +0.1 and +2.4, and 9 M(acac)3's entropies of sublimation were 12 to 20% too high, which r²SCAN+rVV10's high enthalpies offset.", "Hypothetical packings were off by 24% in 25 enthalpies and 15% in 6 temperatures, in rev-vdW-DF2. The worst temperature, ZrBr4's, was off by -44%.", "A second DFT program, our DFT code, repeated 44 early crystals' static energies on the same structures. It differed by a mean 1.5% in r²SCAN+rVV10, but was always lower in rev-vdW-DF2: by 4 to 7% for compounds with carbon, and by up to 18% for halides.", "In small crystals, 680 eV (six tested) or finer grids (five) moved the static energies by 0.6% at most. Another 3 Å on the least vacuum and the mesh's least repeat (eleven) moved them by up to 0.3%, or 2% in SbI3. A larger cell for the vibrations moved six crystals' entropies by up to 1.6%, and their lowest optical modes by up to 7%, but in 39 whose first cell had forces of over 0.04 eV/Å it moved the entropy by up to 6%, and in 17 of those a low mode by 10 to 58%. ", "For a random 30 early molecules of over 35 atoms, a longer search of the gas's shapes, from another seed, gained at most 0.6 kJ/mol (0.3% of the static energy). "], "spin": {"net_unpaired_electrons": "0", "about": "No other spin of the crystal's own molecule was calculated. The 4f shell of Lu is held in the core, and isn't counted."}, "sublimation": [{"change": "Lu(C13H28N3)3, crystal → Lu(C13H28N3)3, gas", "static_energy_kJ_per_mol": {"rev-vdW-DF2": 180.3, "r²SCAN-D4": 151.4, "r²SCAN+rVV10": 186.8, "PBE0-D4": 140.4, "range": "46.4 kJ/mol, 28% of their mean size"}, "enthalpy_at_298_K_kJ_per_mol_guessed_as_2RT_less": {"rev-vdW-DF2": 175.3, "r²SCAN-D4": 146.4, "r²SCAN+rVV10": 181.8, "PBE0-D4": 135.4, "range": "46.4 kJ/mol, 29% of their mean size"}}], "parts_of_the_first_static_energy_kJ_per_mol": {"parting_the_rigid_molecules_in_rev-vdW-DF2": 187.9, "their_relaxing_in_the_gas_in_rev-vdW-DF2": -7.7, "the_D4_term_of_r²SCAN-D4": 119.0, "the_D4_term_of_PBE0-D4": 177.7}, "in_rev-vdW-DF2": {"mean_bonds_Å": {"relaxed_crystal": {"Lu–N": 2.327}, "gas": {"Lu–N": 2.323}}, "crystal": {"density_g_per_cm3": 1.269, "short_contacts_between_molecules_Å": {"H···H": 2.12, "C···H": 2.74, "C···C": 3.46}, "space_group": "P2_1/c", "hall_symbol": "-P 2ybc", "cell_Å_and_degrees": [13.047, 19.649, 18.537, 90.0, 109.858, 90.0], "fractional_sites": "Lu 0.6575 0.8822 0.2963; N 0.8858 0.7475 0.4397; N 0.7854 0.0184 0.1771; N 0.3416 0.8846 0.3011; N 0.7684 0.7847 0.3135; N 0.7496 0.8371 0.4167; N 0.6737 0.9216 0.1829; N 0.7660 0.9753 0.2943; N 0.5169 0.9370 0.3206; N 0.4794 0.8387 0.2531; C 0.7498 0.6543 0.4190; C 0.9468 0.6265 0.4463; C 0.0758 0.7824 0.4511; C 0.0290 0.7630 0.5704; C 0.8160 0.0242 0.0494; C 0.9660 0.9847 0.1692; C 0.6787 0.1239 0.1241; C 0.8774 0.1351 0.2043; C 0.2529 0.9073 0.1609; C 0.1573 0.8350 0.2309; C 0.3415 0.8186 0.4165; C 0.2520 0.9340 0.3909; C 0.8850 0.7967 0.2344; C 0.7584 0.6975 0.2161; C 0.8032 0.9035 0.5366; C 0.6364 0.8299 0.4977; C 0.4911 0.9455 0.0914; C 0.6095 0.8555 0.0635; C 0.8407 0.0580 0.3989; C 0.9486 0.9553 0.3875; C 0.4852 0.0548 0.2746; C 0.5508 0.0295 0.4155; C 0.5026 0.7217 0.2997; C 0.4162 0.7456 0.1590; C 0.8667 0.6775 0.4603; C 0.9846 0.7847 0.4863; C 0.8420 0.9895 0.1276; C 0.7739 0.0919 0.1889; C 0.2377 0.8936 0.2377; C 0.3424 0.8893 0.3811; C 0.8312 0.7473 0.2748; C 0.7525 0.8375 0.4961; C 0.6084 0.9245 0.1015; C 0.8654 0.0086 0.3431; C 0.4807 0.0039 0.3361; C 0.4303 0.7710 0.2400; C 0.8005 0.7887 0.3902; C 0.7419 0.9723 0.2176; C 0.4442 0.8870 0.2905; H 0.6904 0.6899 0.4282; H 0.7372 0.6041 0.4412; H 0.7325 0.6494 0.3569; H 0.9358 0.6239 0.3847; H 0.9331 0.5751 0.4653; H 0.0320 0.6403 0.4777; H 0.1114 0.7311 0.4548; H 0.1419 0.8178 0.4819; H 0.0446 0.7974 0.3904; H 0.9675 0.7671 0.5987; H 0.0980 0.7962 0.6015; H 0.0599 0.7105 0.5769; H 0.7286 0.0223 0.0157; H 0.8603 0.9981 0.0163; H 0.8420 0.0777 0.0547; H 0.0050 0.0350 0.1806; H 0.0037 0.9559 0.1336; H 0.9837 0.9577 0.2242; H 0.6958 0.1278 0.0700; H 0.6628 0.1756 0.1405; H 0.6039 0.0936 0.1134; H 0.9466 0.1154 0.2524; H 0.8605 0.1873 0.2190; H 0.9027 0.1389 0.1535; H 0.3085 0.9503 0.1647; H 0.1732 0.9203 0.1180; H 0.2852 0.8627 0.1398; H 0.1869 0.7875 0.2134; H 0.0777 0.8474 0.1879; H 0.1438 0.8255 0.2855; H 0.2639 0.7918 0.3889; H 0.3537 0.8232 0.4783; H 0.4077 0.7868 0.4107; H 0.2537 0.9861 0.3694; H 0.2636 0.9376 0.4524; H 0.1701 0.9127 0.3623; H 0.8224 0.8277 0.1921; H 0.9325 0.7688 0.2049; H 0.9405 0.8319 0.2758; H 0.7213 0.6593 0.2430; H 0.8061 0.6705 0.1860; H 0.6921 0.7253 0.1730; H 0.8882 0.9098 0.5390; H 0.8024 0.9048 0.5959; H 0.7560 0.9475 0.5057; H 0.5839 0.8695 0.4614; H 0.6343 0.8350 0.5565; H 0.6022 0.7798 0.4754; H 0.4893 0.9964 0.1160; H 0.4550 0.9090 0.1211; H 0.4411 0.9468 0.0301; H 0.6930 0.8400 0.0688; H 0.5602 0.8571 0.0019; H 0.5750 0.8159 0.0907; H 0.7798 0.0965 0.3683; H 0.9153 0.0845 0.4343; H 0.8082 0.0300 0.4379; H 0.9123 0.9235 0.4215; H 0.0234 0.9792 0.4265; H 0.9713 0.9217 0.3478; H 0.4612 0.1060 0.2872; H 0.4303 0.0395 0.2173; H 0.5690 0.0573 0.2729; H 0.5516 0.9931 0.4609; H 0.5207 0.0789 0.4284; H 0.6354 0.0365 0.4172; H 0.4688 0.6699 0.2923; H 0.5843 0.7201 0.2946; H 0.5121 0.7391 0.3581; H 0.3668 0.7807 0.1143; H 0.3766 0.6952 0.1488; H 0.4964 0.7404 0.1518; H 0.8790 0.6764 0.5228; H 0.9595 0.8383 0.4849; H 0.8124 0.9366 0.1168; H 0.7510 0.0944 0.2410; H 0.1991 0.9402 0.2507; H 0.4207 0.9131 0.4144; H 0.8964 0.7182 0.3179; H 0.8016 0.7939 0.5273; H 0.6416 0.9633 0.0724; H 0.9029 0.0374 0.3074; H 0.3949 0.0011 0.3338; H 0.3495 0.7727 0.2470"}, "gas": {"Lu(C13H28N3)3": {"search": "The learned potential OrbMol-v2 relaxed 40 shaken starts, with any groups turned, and no other isomer tried. DFT relaxed the shape that it has in the crystal's start, and the potential's lowest. They ended within 0.3 kJ/mol.", "ligand_atoms_at_bonding_distance": "Lu has 6 N", "dipole_D": 0.87, "structure_Å": "Lu -0.076 0.038 0.000; N -0.286 -3.870 -1.474; N 3.212 2.247 -1.262; N -2.791 1.401 2.859; N -0.523 -1.461 -1.746; N -0.109 -2.252 0.329; N 0.839 1.773 -1.237; N 2.203 0.426 -0.026; N -0.559 0.799 2.123; N -2.181 0.910 0.553; C -2.769 -3.807 -1.592; C -1.485 -5.077 -3.343; C 1.896 -4.538 -2.496; C 0.804 -6.057 -0.805; C 3.774 3.847 -3.157; C 4.386 1.396 -3.301; C 3.733 4.252 0.142; C 5.593 2.647 -0.464; C -2.686 3.752 2.058; C -4.860 2.848 2.940; C -4.141 -0.525 3.701; C -3.013 1.013 5.354; C 0.886 -0.831 -3.661; C -1.617 -0.839 -3.854; C 0.971 -3.397 2.233; C -1.485 -2.883 2.253; C -0.372 3.824 -0.669; C -0.295 3.003 -3.044; C 3.826 -0.467 1.603; C 3.385 -1.656 -0.567; C 1.128 2.382 2.928; C 0.738 0.216 4.144; C -3.851 -0.658 -0.309; C -3.845 1.728 -1.063; C -1.498 -4.600 -1.882; C 0.978 -4.606 -1.263; C 3.406 2.427 -2.712; C 4.088 2.796 -0.213; C -3.328 2.762 3.024; C -2.946 0.412 3.947; C -0.408 -1.516 -3.200; C -0.288 -3.257 1.369; C 0.473 3.101 -1.722; C 3.468 -0.291 0.124; C 0.080 1.329 3.321; C -3.567 0.787 0.113; C -0.326 -2.538 -0.971; C 2.095 1.490 -0.845; C -1.851 1.061 1.844; H -2.812 -3.488 -0.540; H -3.645 -4.441 -1.796; H -2.841 -2.911 -2.222; H -1.513 -4.227 -4.042; H -2.369 -5.707 -3.535; H -0.593 -5.677 -3.568; H 1.481 -5.106 -3.342; H 2.889 -4.955 -2.259; H 2.031 -3.496 -2.819; H 0.181 -6.137 0.098; H 1.794 -6.475 -0.567; H 0.361 -6.692 -1.589; H 3.051 4.592 -2.796; H 3.782 3.888 -4.258; H 4.776 4.145 -2.814; H 5.422 1.583 -2.986; H 4.356 1.433 -4.402; H 4.106 0.379 -2.987; H 4.006 4.952 -0.661; H 4.271 4.559 1.055; H 2.654 4.347 0.335; H 5.876 1.602 -0.657; H 6.142 2.987 0.428; H 5.937 3.259 -1.311; H -1.588 3.726 2.125; H -3.021 4.770 2.306; H -2.968 3.544 1.018; H -5.219 2.604 1.928; H -5.188 3.873 3.181; H -5.348 2.166 3.650; H -5.099 0.011 3.777; H -4.147 -1.343 4.441; H -4.079 -0.972 2.699; H -2.147 1.657 5.572; H -3.015 0.195 6.089; H -3.931 1.599 5.514; H 0.912 0.208 -3.297; H 0.960 -0.827 -4.762; H 1.769 -1.351 -3.260; H -2.561 -1.328 -3.571; H -1.533 -0.865 -4.953; H -1.676 0.216 -3.541; H 1.850 -3.678 1.633; H 0.829 -4.164 3.011; H 1.192 -2.441 2.733; H -1.327 -1.881 2.684; H -1.617 -3.604 3.077; H -2.416 -2.857 1.665; H 0.206 3.970 0.256; H -1.256 3.217 -0.423; H -0.706 4.811 -1.030; H 0.296 2.492 -3.821; H -0.562 4.005 -3.417; H -1.227 2.433 -2.900; H 3.882 0.501 2.125; H 4.797 -0.976 1.713; H 3.062 -1.079 2.107; H 2.535 -2.227 -0.161; H 4.310 -2.238 -0.415; H 3.228 -1.535 -1.650; H 1.660 2.765 3.815; H 0.656 3.233 2.413; H 1.864 1.935 2.238; H 0.011 -0.556 4.439; H 1.197 0.624 5.059; H 1.530 -0.271 3.553; H -4.881 -0.772 -0.686; H -3.149 -0.956 -1.103; H -3.714 -1.348 0.538; H -3.665 2.781 -0.801; H -4.890 1.632 -1.399; H -3.189 1.476 -1.913; H -1.552 -5.509 -1.251; H 1.499 -4.072 -0.452; H 2.422 2.197 -3.151; H 3.850 2.198 0.682; H -3.046 3.098 4.042; H -2.040 -0.215 3.907; H -0.369 -2.571 -3.523; H -0.505 -4.236 0.900; H 1.384 3.702 -1.888; H 4.276 0.278 -0.368; H -0.681 1.828 3.951; H -4.240 1.045 0.949"}}}, "run_times": ["r²SCAN single point on a molecule, to choose its spin, in VASP (133 atoms): 219 s on 32 vCPUs (AMD EPYC).", "rev-vdW-DF2 relaxation of a crystal and its cell in VASP (532 atoms): 10,034 s on 32 vCPUs (AMD EPYC).", "single points on a crystal, up to r²SCAN+rVV10, in VASP (532 atoms): 4,827 s on 32 vCPUs (AMD EPYC).", "single points on a crystal, up to PBE0, in VASP (532 atoms): 33,341 s on 32 vCPUs (Intel Xeon).", "rev-vdW-DF2 single point on a molecule in its crystal's shape, in VASP (133 atoms): 394 s on 32 vCPUs (Intel Xeon).", "a search of a molecule's shapes, with the learned potential OrbMol-v2 (133 atoms): 1,001 s on 8 vCPUs (AMD EPYC).", "rev-vdW-DF2 relaxation of a molecule in VASP, 2 runs (133 atoms): 4,733 to 4,874 s each on 32 vCPUs (AMD EPYC).", "single points on a molecule, up to r²SCAN+rVV10, in VASP (133 atoms): 2,030 s on 32 vCPUs (AMD EPYC).", "single points on a molecule, up to PBE0, in VASP (133 atoms): 2,001 s on 32 vCPUs (Intel Xeon)."]}